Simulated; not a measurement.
{"formula": "BN", "space_group": "P6_3/mmc", "property": "a dopant's or impurity's charge states, levels and formation energy", "of": {"defect": "Cl on N's site"}, "series": ["Guests on N's site in BN (P6_3/mmc)", "Cl on N's site in different crystals"], "results": {"r²SCAN+rVV10": {"method": {"name": "r²SCAN+rVV10 supercell at one k-point, searched from several starting structures in PBEsol, corrected for its size, and set against HSE06's band edges, with the energies of the states that are stable or nearly so from a larger supercell of 200 atoms", "program": "VASP 6.6.1 for the supercells and the alignment of the band edges, and our DFT code for the host's permittivities, gap in HSE06 and competing phases, with our own scripts for the search, the relaxations and the size correction", "known_error": "As it's run here, against 16 measured levels of s and p elements on a site (12 in Si or Ge), this method was 0.09 eV off on average, or 7% of the gap (34% at worst), where guessing mid-gap is 31% off. That passed our mark. It gave no value for 2 more. The tests of the method as it's run here weren't blind: the calculation, and our rules for which values count, were refined after results on those cases had been seen, though nothing was fitted to them. Formation energies were checked only for 8 interstitial 3d metals in Si, and were 0.43 eV (16%) from measured ones on average, and mostly too low.", "formation_energies": "They are VASP's, all lowered by 0.05 eV, which is our DFT code's difference from it on single points at a charge of 0, each with its own elements. That is because VASP's PAW files here are lighter. At a charge of +2 the shifted energy still lies about 0.11 eV above our DFT code's."}, "values": {"host_band_gap_in_HSE06_eV": 5.51, "stable_charges": [2, 1, 0, -2], "further_charges_may_be_stable": true, "transition_levels": [{"charges": "+2/+1", "above_valence_band_eV": 1.91, "below_conduction_band_eV": 3.6}, {"charges": "+1/0", "above_valence_band_eV": 2.12, "below_conduction_band_eV": 3.4}, {"charges": "0/-2", "above_valence_band_eV": 4.94, "below_conduction_band_eV": 0.58}], "formation_energy_with_fermi_level_at_valence_band_top_eV": {"+2": 1.87, "+1": 3.78, "0": 5.9, "-1": 10.91, "-2": 15.78}, "formation_energy_with_fermi_level_in_mid_gap_eV": 5.9, "growth_for_these_energies": {"favours_the_defect": "most", "chemical_potentials_from_elements_at_0_K_eV": {"Cl": -1.56, "N": -2.81}, "in_equilibrium_with": ["elemental B", "solid BCl₃ from the Materials Project"]}, "unpaired_electrons": {"+2": 0, "+1": 1, "0": 0, "-2": 0}, "capture_of_a_carrier": {"charge_before": 1, "captures": "electron", "zero_phonon_line_eV": 3.4, "relaxation_energy_eV": 1.6, "mean_phonon_energy_meV": 61, "huang_rhys_factor": 26.3, "classical_barrier_to_nonradiative_capture_eV": 0.5, "emission_peak_if_radiative_eV": 1.8, "emission_width_at_300_K_eV": 0.81}}, "bader_charges": {"method": "Bader's partition of r²SCAN+rVV10's density in our DFT code, on VASP's structures and spins, in units of e. They are usually much smaller than formal charges.", "by_the_cell's_charge": {"+2": {"guest": -0.77, "atom_that_it_replaces": -2.31, "nearest_neighbours": [{"element": "B", "count": 3, "mean_charge": 2.26, "in_the_perfect_crystal": 2.31}]}, "+1": {"guest": -0.77, "atom_that_it_replaces": -2.31, "nearest_neighbours": [{"element": "B", "count": 2, "mean_charge": 2.24, "in_the_perfect_crystal": 2.31}]}, "0": {"guest": -0.73, "atom_that_it_replaces": -2.31, "nearest_neighbours": [{"element": "B", "count": 1, "mean_charge": 2.25, "in_the_perfect_crystal": 2.31}]}, "−2": {"guest": -0.74, "atom_that_it_replaces": -2.31, "nearest_neighbours": [{"element": "B", "count": 1, "mean_charge": 0.92, "in_the_perfect_crystal": 2.31}]}}}, "second_code": {"method": "Our DFT code repeated the stable states in r²SCAN+rVV10 as single points on VASP's structures and spins, with its own PAW files and its own energies of the elements. It then searched each for a lower electronic state, with the spin free and the atoms held. The structures, the band edges, any change in a larger supercell and any hydrogen-like estimate are taken from the first calculation, so those aren't checked.", "levels_above_valence_band": {"(+2/+1)": {"VASP_eV": 1.91, "dft_eV": 1.96, "difference_as_percent_of_the_gap": 0.9}, "(+1/0)": {"VASP_eV": 2.12, "dft_eV": 2.18, "difference_as_percent_of_the_gap": 1.1}, "(0/−2)": {"VASP_eV": 4.94, "dft_eV": 4.94, "difference_as_percent_of_the_gap": 0.1}}, "formation_energy_from_the_elements_in_mid_gap": {"VASP_eV": 7.2, "dft_eV": 7.15, "difference_as_percent": -0.7}, "search_by_charge": {"+2": "It found no state more than 0.05 eV lower.", "+1": "It found no state more than 0.05 eV lower.", "0": "It found no state more than 0.05 eV lower.", "−2": "It found no state more than 0.05 eV lower."}}, "g0w0": {"method": "Our DFT code ran G₀W₀ from r²SCAN, without spin–orbit coupling, on the host's own cell, with a k-mesh of 6×6×2, and on the defect's closed shells, with the supercell's 96 sites and one k-point. A closed shell's quasiparticle gives the level with the atoms held, and our own code corrects that for the cell's size, taking its charge as a point. VASP's energy of the relaxation that follows is added where an electron leaves, and subtracted where one arrives. A level that takes several electrons at once is the mean of its steps. These levels weren't converged in the cell's size or checked against measurements, and a d or f level can depend strongly on the functional from which G₀W₀ starts.", "host's_gap_eV": 6.34, "levels": {"(+2/+1)": {"r²SCAN+rVV10's_level_as_percent_of_HSE06's_gap": 35, "G₀W₀'s_level_above_its_valence_band_eV": 2.35, "as_percent_of_its_gap": 37, "steps": [{"from_charge": 2, "to_charge": 1, "G₀W₀'s_level_with_the_atoms_held_eV": 3.54, "r²SCAN+rVV10's_relaxation_energy_eV": 1.08, "change_in_a_larger_supercell_eV": -0.11}]}, "(+1/0)": {"r²SCAN+rVV10's_level_as_percent_of_HSE06's_gap": 38, "G₀W₀'s_level_above_its_valence_band_eV": 2.32, "as_percent_of_its_gap": 37, "steps": [{"from_charge": 0, "to_charge": 1, "G₀W₀'s_level_with_the_atoms_held_eV": 0.94, "r²SCAN+rVV10's_relaxation_energy_eV": 1.5, "change_in_a_larger_supercell_eV": -0.12}]}, "(0/−2)": {"r²SCAN+rVV10's_level_as_percent_of_HSE06's_gap": 90, "G₀W₀'s_level_above_its_valence_band_eV": 5.36, "as_percent_of_its_gap": 85, "steps": [{"from_charge": 0, "to_charge": -1, "G₀W₀'s_level_with_the_atoms_held_eV": 6.12, "r²SCAN+rVV10's_relaxation_energy_eV": 0.6, "change_in_a_larger_supercell_eV": 0.04}, {"from_charge": -2, "to_charge": -1, "G₀W₀'s_level_with_the_atoms_held_eV": 3.17, "r²SCAN+rVV10's_relaxation_energy_eV": 2.02, "change_in_a_larger_supercell_eV": -0.02}]}}}}, "HSE06": {"method": {"name": "HSE06 supercell at one k-point, with the atoms relaxed from where r²SCAN+rVV10 left them after a search in PBEsol, and corrected for its size, with r²SCAN+rVV10's changes of energy in a larger supercell of 200 atoms", "program": "Our DFT code, after the semilocal runs in VASP 6.6.1, with our own scripts for the search, the relaxations and the size correction", "known_error": "As it's run here, against 18 measured levels of s and p elements on a site (13 in Si or Ge), this method was 0.08 eV off on average, or 9% of the gap (36% at worst), and mostly too high, where guessing mid-gap is 32% off. That passed our mark. The tests of the method as it's run here weren't blind: the calculation, and our rules for which values count, were refined after results on those cases had been seen, though nothing was fitted to them."}, "values": {"host_band_gap_eV": 5.51, "stable_charges": [2, 1, 0, -2], "further_charges_may_be_stable": true, "transition_levels": [{"charges": "+2/+1", "above_valence_band_eV": 2.12, "below_conduction_band_eV": 3.4}, {"charges": "+1/0", "above_valence_band_eV": 2.19, "below_conduction_band_eV": 3.32}, {"charges": "0/-2", "above_valence_band_eV": 4.98, "below_conduction_band_eV": 0.53}], "capture_of_a_carrier": {"charge_before": 1, "captures": "electron", "zero_phonon_line_eV": 3.32, "relaxation_energy_eV": 1.57, "mean_phonon_energy_meV": 60, "huang_rhys_factor": 26.1, "classical_barrier_to_nonradiative_capture_eV": 0.49, "emission_peak_if_radiative_eV": 1.75, "emission_width_at_300_K_eV": 0.8}}}, "DD-RSH-CAM": {"method": {"name": "DD-RSH-CAM supercell at one k-point, with the atoms relaxed from where r²SCAN+rVV10 left them after a search in PBEsol, and corrected for its size, with r²SCAN+rVV10's changes of energy in a larger supercell of 200 atoms", "program": "Our DFT code, after the semilocal runs in VASP 6.6.1, with our own scripts for the search, the relaxations and the size correction", "known_error": "As it's run here, against 16 measured levels of s and p elements on a site (13 in Si or Ge), this method was 0.10 eV off on average, or 10% of the gap (42% at worst), and mostly too high, where guessing mid-gap is 31% off. That passed our mark. It gave no value for 2 more. The tests of the method as it's run here weren't blind: the calculation, and our rules for which values count, were refined after results on those cases had been seen, though nothing was fitted to them."}, "values": {"host_band_gap_eV": 6.73, "stable_charges": [2, 1, 0, -2], "further_charges_may_be_stable": true, "transition_levels": [{"charges": "+2/+1", "above_valence_band_eV": 2.9, "below_conduction_band_eV": 3.83}, {"charges": "+1/0", "above_valence_band_eV": 3.1, "below_conduction_band_eV": 3.63}, {"charges": "0/-2", "above_valence_band_eV": 5.8, "below_conduction_band_eV": 0.93}], "capture_of_a_carrier": {"charge_before": 1, "captures": "electron", "zero_phonon_line_eV": 3.63, "relaxation_energy_eV": 1.62, "mean_phonon_energy_meV": 61, "huang_rhys_factor": 26.5, "classical_barrier_to_nonradiative_capture_eV": 0.63, "emission_peak_if_radiative_eV": 2.01, "emission_width_at_300_K_eV": 0.81}}}}, "agreement": "The functionals r²SCAN+rVV10, HSE06 and DD-RSH-CAM agree that this defect can turn positive (a donor level) or negative (an acceptor level), and that it is stable at a charge of +2, +1, 0 and −2. A level counts here however deep it is, and needn't dope the crystal. Further charges may be stable in each. Of the levels that can be compared, (+2/+1) differs most: r²SCAN+rVV10, HSE06 and DD-RSH-CAM put it 35%, 38% and 43% of the way up their gaps, and differ by 8% of the gap. These results aren't independent: the hybrids start from r²SCAN+rVV10's structures and spins, or from each other's, and try no other charge, and r²SCAN+rVV10 takes HSE06's band edges.", "formation_energy_from_the_elements_in_mid_gap": {"about": "The guest comes from its element at 0 K, and any atom that it replaces returns to its own, so no compound limits their chemical potentials. The Fermi level is in the middle of HSE06's gap, and each method has its own lowest charge there. The elements have r²SCAN's structures and magnetic orders in each method, but for weak moments and moves worth under 0.05 eV, and any change that r²SCAN found in a larger supercell is added in each. Unless it's noted otherwise, the r²SCAN and rev-vdW-DF2 values are VASP's, shifted by our DFT code's difference from it on single points in r²SCAN. The HSE06 value comes from the same code and supercells as its levels, with no dispersion forces. The rev-vdW-DF2 value comes from single points in VASP on r²SCAN's structures and spins, at each charge within 0.5 eV of the lowest in r²SCAN. HSE06's and rev-vdW-DF2's formation energies haven't been checked against measurements.", "r²SCAN+rVV10": {"program": "VASP, shifted towards our DFT code", "charge": 0, "energy_eV": 7.15}, "HSE06": {"program": "our DFT code", "charge": 0, "energy_eV": 7.61, "by_charge_with_fermi_level_at_valence_band_top_eV": {"+2": 3.3, "+1": 5.42, "0": 7.61, "−2": 17.58}}, "rev-vdW-DF2": {"program": "VASP, shifted towards our DFT code", "charge": 0, "energy_eV": 6.71}, "agreement": {"on_the_sign": "they agree", "spread_eV": 0.9, "spread_as_percent_of_the_mean_size": 13}}, "explaining_quantities": {"about": "These are for the first supercell, and the charges that came out stable, except those whose energy is only an estimate. Each functional relaxes from the last one's structure, and stops once it's predicted to gain under 8 meV more (16 in r²SCAN, after its first step), so distances may be a few hundredths of an Å off its own minimum, or still the last one's. One k-point can split bonds that should be equal, by as much as 6% for a soft centre in a narrow gap, and so a splitting of that size doesn't show a real distortion. A guest's move off its site may be false too. Orbitals are Kohn–Sham ones at the supercell's one k-point, which misses the band edges, and count from that functional's own valence-band top with no correction for the cell's charge, so they aren't transition levels. The nearest atoms needn't all be bonded.", "host_band_edges_on_r²SCAN+rVV10's_structure_with_the_mean_potentials_aligned": {"r²SCAN+rVV10": {"valence_band_top_eV": 0.0, "conduction_band_bottom_eV": 4.76}, "HSE06": {"valence_band_top_eV": -0.55, "conduction_band_bottom_eV": 4.96}}, "host_static_permittivity_in_r²SCAN_principal_values": [3.2, 6.3, 6.3], "r²SCAN+rVV10": {"moments_and_shares": "within VASP's atomic spheres", "nearest_atoms_of_the_replaced_atom_Å": {"B": [1.44, 1.44, 1.44]}, "by_charge": {"+2": {"nearest_atoms_Å": {"B": [1.88, 1.88, 1.88]}, "guest_off_its_site_Å": 0.81, "largest_move_of_a_host_atom_Å": 0.28, "the_cell's_moment_μB": 0, "highest_filled_orbital": {"eV": -0.14, "percent_on_the_guest": 0}, "lowest_empty_orbital": {"eV": 3.37, "percent_on_the_guest": 5}}, "+1": {"nearest_atoms_Å": {"B": [1.87, 1.88, 2.32]}, "guest_off_its_site_Å": 1.08, "largest_move_of_a_host_atom_Å": 0.58, "the_cell's_moment_μB": 1, "moment_on_the_guest_μB": 0.07, "highest_filled_orbital": {"eV": 1.57, "percent_on_the_guest": 14}, "lowest_empty_orbital": {"eV": 3.42, "percent_on_the_guest": 11}}, "0": {"nearest_atoms_Å": {"B": [1.83, 2.33, 2.38]}, "guest_off_its_site_Å": 1.38, "largest_move_of_a_host_atom_Å": 0.54, "the_cell's_moment_μB": 0, "highest_filled_orbital": {"eV": 0.93, "percent_on_the_guest": 25}, "lowest_empty_orbital": {"eV": 4.55, "percent_on_the_guest": 1}}, "-2": {"nearest_atoms_Å": {"B": [1.87, 2.56, 2.58]}, "guest_off_its_site_Å": 2.02, "largest_move_of_a_host_atom_Å": 1.33, "the_cell's_moment_μB": 0, "highest_filled_orbital": {"eV": 1.77, "percent_on_the_guest": 11}, "lowest_empty_orbital": {"eV": 4.78, "percent_on_the_guest": 7}}}}, "HSE06": {"moments_and_shares": "Hirshfeld's and Voronoi's, in our DFT code", "nearest_atoms_of_the_replaced_atom_Å": {"B": [1.44, 1.44, 1.44]}, "by_charge": {"+2": {"nearest_atoms_Å": {"B": [1.86, 1.86, 1.88]}, "guest_off_its_site_Å": 0.77, "largest_move_of_a_host_atom_Å": 0.28, "the_cell's_moment_μB": 0, "highest_filled_orbital": {"eV": -0.14, "percent_on_the_guest": 0}, "lowest_empty_orbital": {"eV": 4.15, "percent_on_the_guest": 8}}, "+1": {"nearest_atoms_Å": {"B": [1.85, 1.85, 2.26]}, "guest_off_its_site_Å": 1.03, "largest_move_of_a_host_atom_Å": 0.55, "the_cell's_moment_μB": 1, "moment_on_the_guest_μB": 0.13, "highest_filled_orbital": {"eV": 1.92, "percent_on_the_guest": 12}, "lowest_empty_orbital": {"eV": 4.22, "percent_on_the_guest": 10}}, "0": {"nearest_atoms_Å": {"B": [1.81, 2.32, 2.33]}, "guest_off_its_site_Å": 1.36, "largest_move_of_a_host_atom_Å": 0.52, "the_cell's_moment_μB": 0, "highest_filled_orbital": {"eV": 1.07, "percent_on_the_guest": 19}, "lowest_empty_orbital": {"eV": 5.28, "percent_on_the_guest": 6}}, "-2": {"nearest_atoms_Å": {"B": [1.85, 2.53, 2.55]}, "guest_off_its_site_Å": 1.97, "largest_move_of_a_host_atom_Å": 1.31, "the_cell's_moment_μB": 0, "highest_filled_orbital": {"eV": 1.86, "percent_on_the_guest": 12}, "lowest_empty_orbital": {"eV": 5.61, "percent_on_the_guest": 5}}}}, "DD-RSH-CAM": {"moments_and_shares": "Hirshfeld's and Voronoi's, in our DFT code", "nearest_atoms_of_the_replaced_atom_Å": {"B": [1.44, 1.44, 1.44]}, "by_charge": {"+2": {"nearest_atoms_Å": {"B": [1.86, 1.86, 1.86]}, "guest_off_its_site_Å": 0.71, "largest_move_of_a_host_atom_Å": 0.3, "the_cell's_moment_μB": 0, "highest_filled_orbital": {"eV": -0.14, "percent_on_the_guest": 0}, "lowest_empty_orbital": {"eV": 5.46, "percent_on_the_guest": 8}}, "+1": {"nearest_atoms_Å": {"B": [1.85, 1.85, 2.25]}, "guest_off_its_site_Å": 1.0, "largest_move_of_a_host_atom_Å": 0.55, "the_cell's_moment_μB": 1, "moment_on_the_guest_μB": 0.12, "highest_filled_orbital": {"eV": 2.07, "percent_on_the_guest": 12}, "lowest_empty_orbital": {"eV": 5.53, "percent_on_the_guest": 9}}, "0": {"nearest_atoms_Å": {"B": [1.81, 2.34, 2.34]}, "guest_off_its_site_Å": 1.35, "largest_move_of_a_host_atom_Å": 0.52, "the_cell's_moment_μB": 0, "highest_filled_orbital": {"eV": 1.25, "percent_on_the_guest": 18}, "lowest_empty_orbital": {"eV": 6.52, "percent_on_the_guest": 6}}, "-2": {"nearest_atoms_Å": {"B": [1.84, 2.54, 2.56]}, "guest_off_its_site_Å": 1.96, "largest_move_of_a_host_atom_Å": 1.28, "the_cell's_moment_μB": 0, "highest_filled_orbital": {"eV": 1.99, "percent_on_the_guest": 11}, "lowest_empty_orbital": {"eV": 6.83, "percent_on_the_guest": 5}}}}}, "structure": {"host": {"relaxed_in": "r²SCAN+rVV10", "relaxed_by": "our DFT code", "cell": {"a": 2.501, "c": 6.529}, "sites": [["B", "2c", "1/3", "2/3", 0.25], ["N", "2d", "1/3", "2/3", 0.75]], "starting_structure": "a measured one from the Crystallography Open Database"}, "defect_in_r²SCAN+rVV10": {"supercell_vectors_Å": [[3.751, -6.497, 6.529], [-7.502, 0.0, 6.529], [-5.001, -8.662, 0.0]], "the_16_nearest_atoms_from_the_guest_by_charge_Å": {"+2": [["B", 1.49, -0.86, -0.75], ["B", 0.0, 1.71, -0.79], ["B", -1.48, -0.85, -0.8], ["N", 2.56, 0.0, -0.84], ["N", 1.28, -2.21, -0.85], ["N", -1.26, -2.2, -0.91], ["N", 1.28, 2.19, -0.9], ["N", -1.28, 2.2, -0.89], ["N", -2.55, 0.01, -0.9], ["B", 0.01, 0.0, 2.72], ["N", 1.26, -0.73, 2.63], ["N", -1.25, -0.73, 2.65], ["N", 0.0, 1.44, 2.65], ["B", 0.01, -2.92, -0.86], ["B", 2.54, 1.46, -0.86], ["B", -2.54, 1.47, -0.87]], "+1": [["B", -0.06, 1.58, 1.0], ["B", 1.34, -0.84, 1.01], ["B", -1.43, -0.81, 1.63], ["B", -0.01, -0.07, -2.6], ["N", 1.2, 2.15, 1.18], ["N", 2.47, -0.03, 1.17], ["N", 1.19, -2.21, 1.15], ["N", -1.33, 2.14, 1.14], ["N", -0.01, 1.38, -2.55], ["N", -1.32, -2.21, 1.38], ["N", 1.24, -0.8, -2.52], ["N", -2.59, -0.03, 1.35], ["N", -1.26, -0.8, -2.53], ["B", 2.46, 1.42, 1.15], ["B", -0.08, -2.93, 1.22], ["B", -2.59, 1.41, 1.2]], "0": [["B", -0.02, 1.39, -1.18], ["B", 1.07, -0.95, -1.83], ["B", -1.12, -0.94, -1.88], ["B", -0.04, -0.17, 2.43], ["N", 1.23, 2.0, -1.44], ["N", -1.28, 2.01, -1.39], ["N", -0.04, 1.29, 2.44], ["N", 1.22, -0.91, 2.38], ["N", -1.3, -0.91, 2.35], ["N", 2.37, -0.19, -1.69], ["N", -2.42, -0.18, -1.7], ["N", 1.19, -2.39, -1.64], ["B", 2.45, 1.24, -1.52], ["N", -1.25, -2.37, -1.68], ["B", -2.5, 1.26, -1.49], ["B", 1.2, 1.99, 2.22]], "-2": [["B", -1.1, -0.7, 1.34], ["B", 0.31, 0.92, -2.37], ["B", 0.34, -1.8, 1.82], ["B", 1.69, 0.28, 1.99], ["N", -0.95, 0.2, -2.55], ["N", -2.15, 0.67, 1.57], ["B", -0.93, -1.24, -2.36], ["N", 1.67, -1.2, 1.95], ["N", 1.58, 0.2, -2.36], ["N", 0.65, 1.09, 2.56], ["B", 1.57, -1.25, -2.25], ["B", 0.43, 2.34, 1.87], ["N", 0.32, -1.97, -2.31], ["B", -2.25, -1.91, 1.1], ["N", 0.33, 2.35, -2.17], ["B", -2.17, 0.91, -2.25]]}}}, "notes": {"on all the methods": ["Charges from +2 to −2 were calculated, in a supercell of 96 atoms whose images lie 9.9 Å apart. There, at one mean-value k-point, away from Γ, VASP relaxed 63 defect structures with PBEsol, and then, with r²SCAN+rVV10, the best at each charge that the defect held. A relaxation stops, often at its first step in the second functional, once it is predicted to gain under 4 meV more in the first or 8 meV in the second (16 after its first step), and that gain is counted. One that runs out of steps may have up to 50 meV left. The size correction (after Kumagai and Oba) uses a static permittivity of 3.2 to 6.3 by axis. Of the structures in PBEsol, 36 began from random distortions, at charges of +2, +1, 0, −1 and −2. Where PBEsol left other forms near the best there, the lowest few were relaxed in r²SCAN+rVV10 too. Last, six in PBEsol began from the best structure of a nearby charge. That stage, with its finds carried to nearby charges, lowered the first supercell's own state by 0.13 eV at +1 and 0.77 eV at −2. Since the first supercell's size can decide between close structures, one more of them, at a charge of +1, was relaxed in r²SCAN+rVV10 in a larger one too. No clearly lower state came of that.", "At a charge of −2 it has moved so far that it is really an interstitial beside a vacancy.", "Only the nearest neighbours are listed, so longer bonds may be left out.", "Every value leaves out spin–orbit coupling, which in r²SCAN+rVV10 hardly changes the host's gap.", "The host was relaxed with its symmetry kept. On a coarser k-mesh that both codes took, VASP's gap with the supercell's PAW files differs from our DFT code's in HSE06 by −0.008 eV (−0.1%), and in DD-RSH-CAM by −0.008 eV (−0.1%).", "DD-RSH-CAM's share of exact exchange comes from the electronic permittivity in r²SCAN, and wasn't made self-consistent. Fitted to the screening in the random-phase approximation on r²SCAN's bands, its inverse range is 1.42 Å⁻¹.", "The search can still miss a lower structure. In 91 settled defects of a random sample, twelve further random starting structures at each charge that they held lowered the least energy at some Fermi level by over 0.1 eV in 11, in r²SCAN's first supercell. The median of those falls was 0.4 eV (17% of the gap), and the largest 1.9 eV. Counting unstable charges too, 27 of 424 states fell by over 0.1 eV. This record's values include no such further random structures.", "At a charge of +1, the stage with random starts replaced the search's earlier state, for a gain of under 0.5 eV. That earlier state may not have gone on to any larger supercell or hybrid, where it could be the lower. ", "To scale any error here, 0.1 eV is 1.8% of this crystal's gap in HSE06. The tests and other runs of ours that the methods' notes cite mostly used earlier builds of the programs."], "on r²SCAN+rVV10": ["Aligned by the mean electrostatic potential, HSE06's valence-band top lies 0.55 eV below r²SCAN+rVV10's, and its conduction-band bottom 0.21 eV above r²SCAN+rVV10's, whose gap is 4.76 eV with the supercell's settings. Unless it is said below, a deep level stays put while those edges move, so its depth changes by that edge's shift.", "With r²SCAN+rVV10, VASP also relaxed the states that are stable or nearly so in a larger supercell, of 200 atoms whose images lie 12.5 Å apart, and corrected them likewise. That changed their energies by +0.10 eV at +2, −0.01 eV at +1, −0.13 eV at 0, −0.09 eV at −1 and −0.11 eV at −2. The results include those changes, while the structures and the relaxation that follows a capture are the first cell's. Any other charge takes the change of the nearest one that was repeated. Counting from the valence-band top, the first cell alone gave (+2/+1) at 2.02 eV; (+1/0) at 2.24 eV; (0/−2) at 4.93 eV. A still larger cell might move (+2/+1), (+1/0) and the formation energy by up to as much again, either way.", "The level (0/−2) takes more than one electron at once, but there the charge −1 lies 0.07 eV higher, so near that a negative U isn't shown.", "At a charge of +2, it has 3 B at 1.88 Å, where N had 3 B at 1.44 Å, and lies 0.8 Å off the site. At a charge of +1, with one unpaired electron and 61% of the atoms' spin on one B, it has 2 B at 1.87 Å, where N had 3 B at 1.44 Å (of which 1 B is now 2.32 Å away), and lies 1.1 Å off the site. At a charge of 0, it has 1 B at 1.83 Å, where N had 3 B at 1.44 Å (of which 2 B are now 2.33 to 2.38 Å away), and lies 1.4 Å off the site. At a charge of −2, it has 1 B at 1.87 Å, where N had 3 B at 1.44 Å (of which 2 B are now 2.58 to 3.15 Å away), and lies 2.0 Å off the site, and one N atom has moved 1.3 Å off its site.", "At a charge of +1 the defect can capture an electron from the conduction-band bottom, which frees 3.40 eV. The atoms then move, by 4.1 amu^½ Å in mass-weighted distance, and give 1.60 eV to phonons, so the emission peaks at 1.80 eV. Of that relaxation, 0.13 eV is the correction for the cell's size, mostly for the ions' polarisation beyond it. The motion and its forces are only those within the cell. By the forces that set off that motion, the phonons' mean energy is 61 meV, and so the Huang–Rhys factor is 26. That makes the band 0.73 eV wide at half its height in the cold, and 0.81 eV at 300 K. The two states' parabolas cross 0.50 eV up, which is the classical barrier to capture without light. Any error in HSE06's gap passes into these energies. Stiff modes rule the phonons' mean energy, so the Huang–Rhys factor is a lower bound. In our tests of an earlier version of this method in GaN, emission peaks were 0.15 to 0.9 eV too low, or 4 to 26% of its gap.", "Each layer's mean position in its plane was held, since in a supercell one defect can make whole layers slide, as it couldn't in a large crystal. The search stops at a charge of −2, though the defect may have room for more electrons. So a level may be missing, and the formation energy too high where the Fermi level is high.", "Cl₂ and N₂ are taken as no richer than at 1000 K and 1 bar, and all else is at 0 K.", "The supercell's shape and volume were held, and the strain around this Cl reaches its images, so the formation energies may be too high or too low.", "The size correction reaches 1.9 eV in the first supercell, so the energy at a charge of +2 is less sure. The charge +1 is stable by only 0.10 eV, which is within this method's error, so it may not be stable at all. HSE06 often makes so wide a gap too narrow, by a few tenths of an eV or, in the widest, by over 2 eV, so levels may lie further from one edge or both than is given, and one just inside the true gap may be missed. The edges' error also passes into the formation energies of charged states, and of those with a shallow or localised carrier.", "The chemical potentials rest on energies at 0 K in r²SCAN+rVV10, by our DFT code, of the elements, the host and any competing phases, each relaxed within its symmetry and searched for lower magnetic states in small cells. Those phases were picked from lists of known and predicted crystals by earlier calculations and learned potentials' estimates, so one may have been missed. Unmeasured cells that seem to be only the host with a little of the guest weren't counted.", "The potentials depend on a compound that is made of molecules, and is counted as a solid at 0 K. If it's a gas in a real growth, the defect's cost could differ by an eV or more."], "on HSE06": ["Our DFT code then relaxed the perfect cell and five of the defect's structures in HSE06, on the same lattice but without dispersion forces. The perfect cell's atoms hardly moved. The valence-band top is the perfect cell's highest level, moved by HSE06's step from its k-point to the true top, and the gap of 5.5 eV is HSE06's by our DFT code.", "At each structure's end our DFT code searched for a lower electronic state, with the net spin free. The atoms were held in that search, so it can miss a state that is lower only once they have moved. For the states that count it found none more than 0.03 eV lower.", "With r²SCAN+rVV10, VASP also relaxed the states that are stable or nearly so in a larger supercell, of 200 atoms whose images lie 12.5 Å apart, and corrected them likewise. That changed their energies by +0.10 eV at +2, −0.01 eV at +1, −0.13 eV at 0, −0.09 eV at −1 and −0.11 eV at −2. HSE06 wasn't run in that cell, and its energies at those charges are given the same changes. A still larger cell might move a level by up to as much again, either way. Any other charge takes the change of the nearest one that was repeated.", "As the Fermi level rises through the gap, the defect's charge goes from +2 to +1, then 0, then −2. (+2/+1) lies 2.12 eV above the valence-band top and 3.40 eV below the conduction-band bottom. (+1/0) lies 2.19 eV above the valence-band top and 3.32 eV below the conduction-band bottom. (0/−2) lies 4.98 eV above the valence-band top and 0.53 eV below the conduction-band bottom. It takes more than one electron at once (negative U), and there the charge −1 lies 0.18 eV higher.", "Counting from the valence-band top, the study from r²SCAN+rVV10's energies, in the same gap, has (+2/+1) at 1.91 eV; (+1/0) at 2.12 eV; (0/−2) at 4.94 eV.", "At a charge of +2, it has 3 B at 1.87 Å, where N had 3 B at 1.44 Å, and lies 0.8 Å off the site. At a charge of +1, with one unpaired electron and 47% of the atoms' spin on one B, it has 2 B at 1.85 Å, where N had 3 B at 1.44 Å (of which 1 B is now 2.26 Å away), and lies 1.0 Å off the site. At a charge of 0, it has 1 B at 1.81 Å, where N had 3 B at 1.44 Å (of which 2 B are now 2.33 Å away), and lies 1.4 Å off the site. At a charge of −2, it has 1 B at 1.85 Å, where N had 3 B at 1.44 Å (of which 2 B are now 2.53 to 3.13 Å away), and lies 2.0 Å off the site, and one N atom has moved 1.3 Å off its site.", "The defect's own relaxation in HSE06 gained 0.02 eV at +2, 0.03 eV at +1, 0.03 eV at 0, 0.03 eV at −1 and 0.04 eV at −2.", "At a charge of +1 the defect can capture an electron from the conduction-band bottom, which frees 3.32 eV. The atoms then move, by 4.1 amu^½ Å in mass-weighted distance, and give 1.57 eV to phonons, so the emission peaks at 1.75 eV. Of that relaxation, 0.13 eV is the correction for the cell's size, mostly for the ions' polarisation beyond it. The motion and its forces are only those within the cell. By the forces that set off that motion, the phonons' mean energy is 60 meV, and so the Huang–Rhys factor is 26. That makes the band 0.73 eV wide at half its height in the cold, and 0.80 eV at 300 K. The two states' parabolas cross 0.49 eV up, which is the classical barrier to capture without light. Any error in HSE06's gap passes into these energies. Stiff modes rule the phonons' mean energy, so the Huang–Rhys factor is a lower bound. This hybrid's light, as it's calculated here, wasn't checked against measurement.", "Each layer's mean position in its plane was held, since in a supercell one defect can make whole layers slide, as it couldn't in a large crystal. The search stops at a charge of −2, though the defect may have room for more electrons. So a level may be missing where the Fermi level is high.", "The charge +1 is stable by only 0.03 eV, which is within this method's error, so it may not be stable at all. HSE06 often makes so wide a gap too narrow, by a few tenths of an eV or, in the widest, by over 2 eV, so levels may lie further from one edge or both than is given, and one just inside the true gap may be missed."], "on DD-RSH-CAM": ["Our DFT code then relaxed the perfect cell and five of the defect's structures in DD-RSH-CAM, on the same lattice but without dispersion forces. The perfect cell's atoms hardly moved. The valence-band top is the perfect cell's highest level, moved by DD-RSH-CAM's step from its k-point to the true top, and the gap of 6.7 eV is DD-RSH-CAM's by our DFT code. DD-RSH-CAM's share of exact exchange falls from 100% at short range to 26% at long range, which is the inverse of the crystal's electronic permittivity, and is half way between at 0.3 Å.", "At each structure's end our DFT code searched for a lower electronic state, with the net spin free. The atoms were held in that search, so it can miss a state that is lower only once they have moved. For the states that count it found none more than 0.03 eV lower.", "With r²SCAN+rVV10, VASP also relaxed the states that are stable or nearly so in a larger supercell, of 200 atoms whose images lie 12.5 Å apart, and corrected them likewise. That changed their energies by +0.10 eV at +2, −0.01 eV at +1, −0.13 eV at 0, −0.09 eV at −1 and −0.11 eV at −2. DD-RSH-CAM wasn't run in that cell, and its energies at those charges are given the same changes. A still larger cell might move a level by up to as much again, either way. Any other charge takes the change of the nearest one that was repeated.", "As the Fermi level rises through the gap, the defect's charge goes from +2 to +1, then 0, then −2. (+2/+1) lies 2.90 eV above the valence-band top and 3.83 eV below the conduction-band bottom. (+1/0) lies 3.10 eV above the valence-band top and 3.63 eV below the conduction-band bottom. (0/−2) lies 5.80 eV above the valence-band top and 0.93 eV below the conduction-band bottom. It takes more than one electron at once (negative U), and there the charge −1 lies 0.19 eV higher.", "Counting from the valence-band top, the study from r²SCAN+rVV10's energies, in HSE06's gap of 5.5 eV, has (+2/+1) at 1.91 eV; (+1/0) at 2.12 eV; (0/−2) at 4.94 eV. That puts (+2/+1) 3.60 eV, (+1/0) 3.40 eV and (0/−2) 0.58 eV below HSE06's conduction-band bottom.", "At a charge of +2, it has 3 B at 1.86 Å, where N had 3 B at 1.44 Å, and lies 0.7 Å off the site. At a charge of +1, with one unpaired electron and 49% of the atoms' spin on one B, it has 3 B at 1.85 to 2.25 Å, where N had 3 B at 1.44 Å, and lies 1.0 Å off the site. At a charge of 0, it has 1 B at 1.81 Å, where N had 3 B at 1.44 Å (of which 2 B are now 2.34 Å away), and lies 1.4 Å off the site. At a charge of −2, it has 1 B at 1.84 Å, where N had 3 B at 1.44 Å (of which 2 B are now 2.54 to 3.13 Å away), and lies 2.0 Å off the site, and one N atom has moved 1.3 Å off its site.", "The defect's own relaxation in DD-RSH-CAM gained 0.04 eV at +2, 0.08 eV at +1, 0.07 eV at 0, 0.07 eV at −1 and 0.09 eV at −2.", "At a charge of +1 the defect can capture an electron from the conduction-band bottom, which frees 3.63 eV. The atoms then move, by 4.3 amu^½ Å in mass-weighted distance, and give 1.62 eV to phonons, so the emission peaks at 2.01 eV. Of that relaxation, 0.13 eV is the correction for the cell's size, mostly for the ions' polarisation beyond it. The motion and its forces are only those within the cell. By the forces that set off that motion, the phonons' mean energy is 61 meV, and so the Huang–Rhys factor is 27. That makes the band 0.74 eV wide at half its height in the cold, and 0.81 eV at 300 K. The two states' parabolas cross 0.63 eV up, which is the classical barrier to capture without light. Any error in DD-RSH-CAM's gap passes into these energies. Stiff modes rule the phonons' mean energy, so the Huang–Rhys factor is a lower bound. This hybrid's light, as it's calculated here, wasn't checked against measurement.", "Each layer's mean position in its plane was held, since in a supercell one defect can make whole layers slide, as it couldn't in a large crystal. The search stops at a charge of −2, though the defect may have room for more electrons. So a level may be missing where the Fermi level is high.", "The charge +1 is stable by only 0.10 eV, which is within this method's error, so it may not be stable at all."]}, "run_times": ["HSE06 single point, with a search for lower states, in our DFT code (96 atoms): 127 s on 8 vCPUs (AMD EPYC).", "HSE06 relaxation, with a search for lower states, in our DFT code, 2 runs (96 atoms): 59 to 1,251 s each on 8 vCPUs (AMD EPYC, Intel Xeon).", "HSE06 band edges of the host in our DFT code (4 atoms): 4 s on 16 vCPUs (AMD EPYC).", "HSE06 relaxation, with a search for lower states, in our DFT code, 5 runs (96 atoms): 12 to 22 s each on one H200.", "DD-RSH-CAM single point, with a search for lower states, in our DFT code (96 atoms): 214 s on 8 vCPUs (AMD EPYC).", "DD-RSH-CAM relaxation, with a search for lower states, in our DFT code, 2 runs (96 atoms): 92 to 1,731 s each on 8 vCPUs (AMD EPYC, Intel Xeon).", "DD-RSH-CAM band edges of the host in our DFT code (4 atoms): 5 s on 16 vCPUs (AMD EPYC).", "DD-RSH-CAM relaxation, with a search for lower states, in our DFT code, 5 runs (96 atoms): 19 to 28 s each on one H200.", "HSE06 single point, with a search for lower states, in our DFT code (96 atoms): 24 s on one H200.", "DD-RSH-CAM single point, with a search for lower states, in our DFT code (96 atoms): 12 s on one H200.", "HSE06 single point of a reference in our DFT code, 2 runs (2 atoms): 6 to 8 s each on 8 vCPUs (AMD EPYC).", "r²SCAN+rVV10 single point, with a search for lower states, in our DFT code, 5 runs (96 atoms): 29 to 48 s each on 8 vCPUs (AMD EPYC).", "r²SCAN+rVV10 single point of a reference in our DFT code, 2 runs (2 atoms): 3 to 9 s each on 8 vCPUs (AMD EPYC, Intel Xeon).", "G₀W₀ of the host in our DFT code (4 atoms): 4 s on 32 vCPUs (AMD EPYC).", "G₀W₀ of a doped supercell in our DFT code, 3 runs (96 atoms): 39 to 107 s each on 16 vCPUs (AMD EPYC)."]}